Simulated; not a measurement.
{"formula": "Na3Y2US6", "space_group": "C2/m", "property": "orbital make-up of the electronic states", "method": {"name": "r²SCAN, with Löwdin's projections of the states", "program": "our DFT code", "known_error": "In our tests on 61 crystals, our DFT code and VASP agreed within 0.05 eV on a centre and 1 point on a share nine times in ten, but another choice of orbitals often changes a share by 10 to 60% of itself, and typically moves a centre by 0.1 eV, or by 0.3 for an early metal's d and 0.7 for a metal's p."}, "notes": ["Our DFT code projects the states on free atoms' orbitals, made orthogonal by Löwdin's method, and our own script averages over energy, so counts and shares are approximate.", "A shell's centre is the mean energy of the middle 80% of its filled states, over all its element's atoms, and its marks are the means around their 10% and 90% points. Its count includes its share of the bonds, so a formally empty shell has one too.", "In reality the 5f states of U are much changed by spin–orbit coupling and by correlation, which are left out, so their figures are only a rough guide.", "The shares of the highest filled and the lowest empty state are means over any states that are degenerate with them. Those within 0.3 eV can differ, since a flatter band nearby can outweigh that state.", "The rest of the states lies in shells that aren't named, such as most elements' outer s, or in no orbital, as between the atoms. Most metals' empty p shells aren't projected on, so their neighbours' counts and shares take in part of that weight.", "The d shells of Y and U are wide enough to take in part of the neighbours' states, so their weight in the filled states can be too high.", "The remaining notes are on the crystal's structure and ground state.", "A partly filled 5f shell has several states in r²SCAN, and a calculation can end in one that is up to 0.1 eV per atom above the lowest, with another gap and another ranking of the magnetic orders.", "The ground state's moments on uranium are the spins alone, without the orbital moments that spin–orbit coupling brings. The real moments on uranium, and their order, may be quite different, or they may vanish.", "r²SCAN puts the filled 5f levels of uranium too high and the empty ones too low, so the real gap may be much wider than r²SCAN's.", "With spin–orbit coupling a gap in r²SCAN is usually too narrow, so it needn't be nearer the real one than the gap without.", "r²SCAN can choose the wrong magnetic order, or give one to a crystal that really has none."], "values": {"filled_shells": {"Y 4d": {"electrons_per_atom": 1.7, "centre_eV": null, "lower_mark_eV": null, "upper_mark_eV": -3.1}, "U 6d": {"electrons_per_atom": 2.0, "centre_eV": null, "lower_mark_eV": null, "upper_mark_eV": -3.5}, "U 5f": {"electrons_per_atom": 3.2, "centre_eV": -0.19, "lower_mark_eV": -2.5, "upper_mark_eV": 0.0}, "S 3p": {"electrons_per_atom": 4.9, "centre_eV": -3.84, "lower_mark_eV": -5.0, "upper_mark_eV": -2.9}}, "shares_within_0.3_eV_of_the_valence_band_top_percent": {"U 5f": 91, "Y 4d": 4, "S 3p": 3, "the rest": 1}, "shares_within_0.3_eV_of_the_conduction_band_bottom_percent": {"Y 4d": 51, "U 6d": 25, "S 3p": 10, "U 5f": 4, "the rest": 11}, "shares_of_the_highest_filled_state_percent": {"U 5f": 93, "S 3p": 3, "Y 4d": 3, "the rest": 1}, "shares_of_the_lowest_empty_state_percent": {"Y 4d": 53, "U 6d": 27, "S 3p": 8, "the rest": 11}}, "structure": {"cell": {"a": 6.962, "b": 12.059, "c": 7.028, "beta": 109.28}, "sites": [["Na", "2a", 0, 0, 0], ["Na", "4g", 0, 0.3329, 0], ["Y", "4h", 0, 0.1667, 0.5], ["U", "2d", 0, 0.5, 0.5], ["S", "4i", 0.2368, 0, 0.7312], ["S", "8j", 0.2469, 0.3299, 0.7302]], "relaxed_in": "r²SCAN", "starting_structure": "a calculated one from the Alexandria database"}, "ground_state": {"method": "r²SCAN", "program": "our DFT code", "energy_above_hull_meV_per_atom": 8, "magnetic_order": "antiferromagnetic"}, "notes_on_the_results": {"notes": ["Part of Y 4d lies far down, among the s bands, which pull its lower mark down to −13.1 eV, and can pull its centre too, which comes out at −5.02 eV, so neither is given as a value.", "Part of U 6d lies far down, among the s bands, which pull its lower mark down to −13.6 eV, and can pull its centre too, which comes out at −5.74 eV, so neither is given as a value.", "Energies are from the valence-band top, and states are counted down to −12 eV, or −17 for Y 4d, U 6d and S 3p. A shell may have gaps between its marks, so its centre is a mean and needn't be a level. Weight in a distant band can pull a mark far out, and the centre too."]}, "run_times": {"this_property": ["Our DFT code, r²SCAN single point with density of states (24 atoms, 75 k-points, 360-point k-mesh for the density of states, spin-polarised): 4.3 min on 16 vCPUs (Intel Xeon)."]}}